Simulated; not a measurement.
{"reaction": "TaCl4(OtBu) → TaCl4(OH) + Me2C=CH2", "what": "Loss of an alkene from OtBu in (tert-butoxo)tetrachlorotantalum, in the gas", "ligands": {"OtBu": "tert-butoxo", "OH": "hydroxo"}, "about": "Each species is calculated as one uncharged molecule in vacuum, in its lowest form found, whatever its form in a real solid, liquid or vapour. Molecules are chosen to fill series, and some have never been made.", "series": ["Loss of an alkene from X in TaCl4X, in the gas", "Loss of an alkene from OtBu in Ta(OtBu)Z4, in the gas"], "method": {"program": "The DFT code, in Gaussian basis sets, with all electrons and scalar relativity (X2C).", "structures": "Shapes, conformers and spins were searched with the learned potential OrbMol-v2. The lowest few of each spin were then relaxed in PBE0-D3(BJ), which also gave the harmonic vibrations. That used x2c-TZVPPall on C and H, and the energies' basis on other atoms.", "energies": "Single points on those structures, each with a search for lower electronic states, in x2c-TZVPPall (quadruple zeta from K on) with added diffuse functions, and with no counterpoise correction. Open shells are unrestricted, and so is a singlet where that lowers it. Each species has the spin that is lowest in ωB97M-V, which is the main method. ωB97M(2) is a double hybrid.", "CCSD(T)": "On restricted Hartree–Fock orbitals, in x2c-TZVPPall, plus MP2's change on going to x2c-QZVPPall with added diffuse functions. Hf to Hg instead have cc-pwCVTZ-PP and cc-pwCVQZ-PP, with core potentials. The valence is correlated, with any shells just under it, and the rest is frozen. It isn't extrapolated to a complete basis.", "thermal_terms": "An ideal gas at 1 bar, of rigid rotors with PBE0-D3(BJ)'s unscaled harmonic vibrations. The entropy of modes under about 100 cm⁻¹ is damped by Grimme's formula. Only one conformer counts, so entropies and free energies of floppy molecules are rough. All the methods share these terms, and the spin–orbit shift.", "charges_and_bond_orders": "Intrinsic charges and spin populations come from the DFT code's own form of intrinsic atomic orbitals, and bond orders are Wiberg–Mayer indices in similar orbitals.", "spin_orbit_coupling": "Its shift is that of self-consistent two-component PBE0, in a triple-zeta basis with spin–orbit core potentials on heavy atoms. A light degenerate radical has its first-order lowering instead, and a free F, Cl or Br atom has its hydride's shift plus that lowering (an atom's from the DFT code's built-in PBE atom)."}, "check_against_measurements": "This kind of step is unchecked, as the check had no such case. On 16 measured enthalpies of reductive elimination (of H2, CH4, SiH4 or a halogen, mostly from groups 13 and 14), ωB97M-V is off by a mean of 11 kJ/mol (3.7%), and passes the marks that were set beforehand.", "check_of_the_search": "Of 139 random reactions that were searched again, with 2.5 times the effort and other random starts, 0 of 263 species and 2 of 32 saddles came out over 4 kJ/mol lower. The largest fall in a barrier was 41 kJ/mol (13%). The reaction enthalpies moved by a mean of 0.1 kJ/mol (0.04%). That leaves out 1 whose repeat hadn't ended.", "products_less_reactants": {"enthalpy_at_298_K_kJ_per_mol": {"ωB97M-V": 96.0, "PBE0-D3(BJ)": 100.5, "r²SCAN-D4": 93.7, "ωB97M(2)": 104.6, "CCSD(T)": 100.8}, "agreement": "The 5 values agree on its sign. They span 11 kJ/mol, or 11% of ωB97M-V's.", "its_parts_kJ_per_mol": {"ωB97M-V electronic energy": 107.1, "spin–orbit shift": 0.0, "PBE0-D3(BJ) zero-point energy": -11.9, "heating to 298 K": 0.9}, "PBE0-D3(BJ)_entropy_at_298_K_J_per_mol_K": 180, "ωB97M-V_Gibbs_energy_at_1_bar_kJ_per_mol": {"298 K": 42, "500 K": 3, "700 K": -36}, "D3(BJ)_dispersion's_part_of_PBE0's_value_kJ_per_mol": 18.4}, "barrier": {"path": "One step, in the reactant's spin, in which a hydrogen moves from the alkyl group's second carbon to the ligand's donor atom, whose bond to that group breaks. No other mechanism was searched, and one may be faster.", "no_result": "In 48 tries the learned potential OrbMol-v2 found no saddle point that joins these reactants and products. That doesn't show that there is none."}, "species": [{"species": "TaCl4(OtBu)", "name": "(tert-butoxo)tetrachlorotantalum", "formula": "C4H9Cl4OTa", "spin": "singlet", "starts_relaxed": {"by the learned potential": 32, "by DFT, until clearly higher": 3}, "in_PBE0-D3(BJ)": {"bonds_to_the_centre": [{"ligand": "Cl", "count": 2, "distances_Å": {"Ta–Cl": 2.299}, "bond_order": 0.96, "relaxed_force_constant_N_per_m": 220, "ligand's_intrinsic_charge_e": -0.31}, {"ligand": "Cl", "count": 1, "distances_Å": {"Ta–Cl": 2.331}, "bond_order": 0.89, "relaxed_force_constant_N_per_m": 210, "ligand's_intrinsic_charge_e": -0.35}, {"ligand": "Cl", "count": 1, "distances_Å": {"Ta–Cl": 2.344}, "bond_order": 0.86, "relaxed_force_constant_N_per_m": 194, "ligand's_intrinsic_charge_e": -0.37}, {"ligand": "OtBu", "count": 1, "distances_Å": {"Ta–O": 1.794}, "bond_order": 1.28, "relaxed_force_constant_N_per_m": 541, "ligand's_intrinsic_charge_e": -0.1}], "angles_degrees": {"Cl–Ta–Cl": [88, 89, 133, 170], "Cl–Ta–O": [94, 96, 114]}, "centre's_charge_e": {"intrinsic": 1.44, "Bader": 2.72}, "dipole_moment_D": 4.89, "highest_filled_level_eV": -8.38, "orbital_gap_eV": 5.32, "zero_point_energy_kJ_per_mol": 344.1, "entropy_at_298_K_J_per_mol_K": 521, "strongest_harmonic_infrared_bands_[cm⁻¹,km/mol]": [[355, 170], [390, 147], [1068, 624], [1191, 125], [1399, 53]], "atoms_Å": "Ta 0.000 0.000 0.000; Cl 0.166 0.219 -2.283; Cl -2.303 -0.256 -0.255; Cl -0.415 1.508 1.686; Cl 2.257 0.620 0.128; C 1.904 -3.297 -0.062; C 0.937 -2.887 1.030; C 1.649 -2.558 2.327; C -0.171 -3.901 1.225; O 0.300 -1.669 0.586; H 1.374 -3.479 -0.997; H 2.651 -2.519 -0.225; H 2.417 -4.215 0.229; H 2.152 -3.450 2.704; H 2.394 -1.778 2.169; H 0.937 -2.219 3.081; H 0.256 -4.847 1.562; H -0.704 -4.074 0.290; H -0.883 -3.555 1.975"}}, {"species": "TaCl4(OH)", "name": "tetrachloro(hydroxo)tantalum", "formula": "HCl4OTa", "spin": "singlet", "starts_relaxed": {"by the learned potential": 24, "by DFT, until clearly higher": 4}, "in_PBE0-D3(BJ)": {"bonds_to_the_centre": [{"ligand": "Cl", "count": 2, "distances_Å": {"Ta–Cl": 2.276}, "bond_order": 1.03, "relaxed_force_constant_N_per_m": 245, "ligand's_intrinsic_charge_e": -0.27}, {"ligand": "Cl", "count": 1, "distances_Å": {"Ta–Cl": 2.34}, "bond_order": 0.88, "relaxed_force_constant_N_per_m": 201, "ligand's_intrinsic_charge_e": -0.36}, {"ligand": "Cl", "count": 1, "distances_Å": {"Ta–Cl": 2.308}, "bond_order": 0.96, "relaxed_force_constant_N_per_m": 233, "ligand's_intrinsic_charge_e": -0.3}, {"ligand": "OH", "count": 1, "distances_Å": {"Ta–O": 1.865}, "bond_order": 1.09, "relaxed_force_constant_N_per_m": 393, "ligand's_intrinsic_charge_e": -0.26}], "angles_degrees": {"Cl–Ta–Cl": [90, 91, 92, 120, 177], "Cl–Ta–O": [88, 89, 120]}, "centre's_charge_e": {"intrinsic": 1.46, "Bader": 2.72}, "dipole_moment_D": 1.5, "highest_filled_level_eV": -9.02, "orbital_gap_eV": 5.56, "zero_point_energy_kJ_per_mol": 48.9, "entropy_at_298_K_J_per_mol_K": 411, "strongest_harmonic_infrared_bands_[cm⁻¹,km/mol]": [[366, 156], [388, 112], [406, 125], [602, 268], [3887, 204]], "atoms_Å": "Ta 0.000 0.000 0.000; Cl -1.658 -1.044 -1.158; Cl 1.593 -0.942 -1.432; Cl 0.690 2.083 -0.601; Cl -1.516 0.866 1.509; O 0.845 -0.883 1.408; H 1.618 -1.442 1.295"}}, {"species": "Me2C=CH2", "name": "isobutene", "formula": "C4H8", "smiles": "C=C(C)C", "spin": "singlet"}], "run_times": ["search over shapes, conformers and spins, with the learned potential OrbMol-v2, 3 runs (7 to 19 atoms): 18 to 183 s each on 4 vCPUs (AMD EPYC, Intel Xeon).", "PBE0-D3(BJ) relaxations and vibrations, in the DFT code (19 atoms): 505 s on 16 vCPUs (AMD EPYC).", "single points in four functionals, with PBE0's charges and bond orders, in the DFT code (19 atoms): 145 s on 16 vCPUs (AMD EPYC).", "PBE0-D3(BJ) relaxations and vibrations, in the DFT code, 2 runs (7 to 12 atoms): 16 to 570 s each on 4 vCPUs (AMD EPYC).", "single points in four functionals, with PBE0's charges and bond orders, in the DFT code, 2 runs (7 to 12 atoms): 53 to 98 s each on 4 vCPUs (AMD EPYC).", "PBE0 single points without and with spin–orbit coupling, in the DFT code (19 atoms): 46 s on 8 vCPUs (AMD EPYC).", "CCSD(T) in a triple-zeta basis, and MP2 in a quadruple-zeta one, in the DFT code (19 atoms): 33 s on one H200.", "PBE0 single points without and with spin–orbit coupling, in the DFT code, 2 runs (7 to 12 atoms): 4 to 9 s each on 4 vCPUs (AMD EPYC).", "CCSD(T) in a triple-zeta basis, and MP2 in a quadruple-zeta one, in the DFT code (7 atoms): 53 s on 16 vCPUs (AMD EPYC).", "CCSD(T) in a triple-zeta basis, and MP2 in a quadruple-zeta one, in the DFT code (12 atoms): 16 s on 8 vCPUs (AMD EPYC).", "search for the saddle point, with the learned potential OrbMol-v2 (19 atoms): 727 s on 4 vCPUs (AMD EPYC)."]}